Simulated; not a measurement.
{"property": "adsorption energy", "adsorbate": "TaCl5", "adsorbate_name": "tantalum pentachloride", "adsorbate_formula": "Cl5Ta", "surface": "bare hexagonal La₂O₃(0001)", "series": ["Adsorption of compounds of Ta on bare hexagonal La₂O₃(0001), changing the ligands", "Adsorption of the compounds MCl5 on bare hexagonal La₂O₃(0001), changing the central atom M", "Adsorption of TaCl5 on bare oxides, changing the oxide"], "definition": "The energy of the slab with one adsorbate, less those of the relaxed clean slab and the free adsorbate, so that a negative one means binding. It has no zero-point, thermal or spin–orbit term.", "method": "Plane-wave PAW DFT, with a dipole correction and Gaussian smearing of 0.01 eV, extrapolated to none. r²SCAN+rVV10 relaxed the slabs at a cutoff of 570 eV with the Γ point. rev-vdW-DF2, RPBE-D3, HSE06-D3 and ωB97M-V are self-consistent single points on those structures, at 510 eV (570 for ωB97M-V). D3 is the dftd3 library's, with zero damping for RPBE and Becke–Johnson damping for HSE06. The free adsorbate is in a box, at Γ. The DFT code's cutoffs are the middle of a smooth edge, and its single points have its search for lower electronic states. The slab's runs have no spin, and that with the adsorbate was tested for a magnetic state.", "slab": "The slab was cut from the bulk crystal, with 2 layers of five planes, of which the lowest is held. Its back is bare and relaxed. Its cell has 54 O and 36 La, and one adsorbate on one side, which is 0.83 per nm².", "search": "The learned potential PET-MAD with D3 and another learned potential proposed poses from 208 starts and 48 further moves. DFT took a few steps in 9 trials, and went on to relax 2. The search was for the whole molecule, and didn't look for its reactions, whose products may lie much lower. Starts were put in contact, so a barrier may lie between the gas and a structure here.", "known_errors": "Against 25 measured energies of small molecules on bare MgO, TiO₂ and ZnO, r²SCAN+rVV10 passed our check. It missed them by 0.12 eV on average (20% of their mean), always binding too strongly, and changes between like cases by 0.08 eV (23%). The other methods' errors in the energies were 9% in rev-vdW-DF2, 17% in RPBE-D3, 24% in HSE06-D3 and 19% in ωB97M-V. None of those adsorbates had Cl or Ta, so this case counts as unchecked. In 76 adsorptions of molecules on silicon and, less often, its oxide and nitride, mostly weak ones, the mean differences from our values corrected to CCSD(T) were 8% (0.05 eV) for r²SCAN+rVV10, 10% for rev-vdW-DF2, 12% for ωB97M-V, 15% for RPBE-D3 and 17% for HSE06-D3. In 70 random cases, two searches that were at least as thorough as this one differed by over 0.05 eV in five (by up to 1.2 eV, or about 50%), and in a sixth only one of them found a minimum with the molecule whole. So a lower structure is missed in a few per cent or more. In 25 cases, 1.3 to 2 times the area moved the energy by 0.02 eV on average (1%), and 0.19 at most. In 27 cases on nine crystalline faces, a slab half as thick again moved it by 0.01 eV on average (1%) and 0.08 at most, but on rutile TiO₂(110) the thickness moved it by up to 0.3 eV (12%).", "adsorption_energy_eV": {"r²SCAN+rVV10": -3.42, "rev-vdW-DF2": -2.89, "RPBE-D3": -2.54, "HSE06-D3": -3.92, "ωB97M-V": -3.55}, "agreement": "The 5 functionals agree on the sign. They span 1.38 eV, or 40% of r²SCAN+rVV10's value.", "log10_of_the_desorption_rate_per_s": {"about": "Only an estimate, which takes the binding energy for the barrier. Its prefactor of 1e16 per second is assumed, and could be off by two or three powers of ten. Each 0.1 eV of error in the energy is about another, and r²SCAN+rVV10 mostly binds too strongly, so the true rate is probably higher, and may lie outside the range. A reaction may come first.", "150 °C": {"r²SCAN+rVV10": -25, "range_over_the_functionals": [-31, -14]}, "300 °C": {"r²SCAN+rVV10": -14, "range_over_the_functionals": [-18, -6]}}, "in_r²SCAN+rVV10": {"geometry": {"about": "A bond here is a distance within 0.4 Å of the sum of two covalent radii, or 0.3 Å with H.", "binding": "Its Ta is bonded to 1 O of the surface; 4 of its Cl are each bonded to 1 La of the surface.", "bonds_to_the_surface": {"adsorbate Ta (which had bonds to 5 Cl) to surface O (which had bonds to 3 La)": {"ang": [1.88], "bond_index_ICOBI": [1.08]}, "adsorbate Cl (which had bonds to 1 Ta) to surface La (which had bonds to 6 O)": {"ang": [3.18, 3.18, 3.19, 3.19], "bond_index_ICOBI": [0.21, 0.21, 0.21, 0.21]}}, "height_of_its_lowest_Cl_over_the_outermost_O_ang": 2.14, "its_most_changed_bonds_free_and_adsorbed_ang": {"Ta–Cl": [[2.267, 2.449], [2.319, 2.443], [2.267, 2.35], [2.267, 2.337]]}, "largest_move_in_the_slab_but_for_H_ang": {"O": 0.57}, "shortest_distance_to_its_periodic_images_ang": 7.33}, "parts_of_the_energy_eV": {"straining_the_slab": 1.41, "straining_the_adsorbate": 1.25, "joining_the_two_in_those_shapes": -6.08}, "rVV10's_term_within_the_whole_eV": -0.61, "bader_charges_e": {"net_on_the_adsorbate's_atoms": -0.38, "at_its_closest_bonds_before_and_after": {"adsorbate Ta (which had bonds to 5 Cl)": [2.56, 2.7], "surface O (which had bonds to 3 La)": [-1.38, -1.26], "adsorbate Cl (which had bonds to 1 Ta)": [-0.54, -0.59], "surface La (which had bonds to 6 O)": [2.09, 2.1]}}, "dipole_of_the_free_adsorbate_debye": 0.01, "shift_of_the_vacuum_level_on_adsorption_eV": 1.16, "vibrations": {"about": "Harmonic and unscaled. The slab is fixed but for atoms bonded to the adsorbate (unless 6.5 or more times as heavy as their partner), so some modes are partly the slab's. The zero-point change is with all of it fixed. The adsorbed list has only modes with over 12% of their kinetic energy on the adsorbate, so it may lack the Ta–O stretching against the surface, in which mostly the slab's lighter atom moves. Modes against the surface are rough, and those under 100 cm⁻¹ aren't listed.", "free_per_cm": [406, 405, 405, 365, 332, 188, 187, 167, 141, 141], "adsorbed_per_cm": [368, 363, 348, 337, 328, 286, 267, 191, 174, 174, 168, 165, 164, 160, 143, 139, 130, 115, 110], "change_of_zero_point_energy_on_adsorption_eV": 0.02}, "structure": {"about": "In Å, from the slab's nearest atom, with z along the outward normal.", "cell_ang": [[11.786, 0.0, 0.0], [-5.893, 10.207, 0.0], [0.0, 0.0, 31.0]], "adsorbate": ["Ta -0.14 -0.08 1.87", "Cl 0.37 2.20 2.06", "Cl -0.55 -0.34 4.16", "Cl -0.82 -2.41 1.53", "Cl 2.10 -0.79 2.05", "Cl -2.49 0.49 1.55"], "nearest_atoms_of_the_slab": ["O 0.00 0.00 0.00", "O -4.05 -0.07 -1.07", "O -2.08 -3.47 -1.09", "La 1.99 -1.22 -1.09", "La -2.02 -1.17 -1.14", "La -0.07 2.33 -1.09", "O 3.91 -0.04 -0.61", "O 1.92 3.40 -0.60", "La -0.03 -4.61 -1.10", "La -4.00 2.28 -1.10", "O 1.91 -3.48 -0.57", "O -2.06 3.40 -0.56"]}}, "orbital_levels_from_the_vacuum_eV": {"about": "A thin slab's edges differ from a thick crystal's, and may be those of either face. An empty level within 1.2 eV of the vacuum is left out.", "r²SCAN+rVV10": {"clean_slab_over_the_whole_zone": {"highest_filled": -5.74, "lowest_empty": -1.34}, "free_adsorbate": {"highest_filled": -8.12, "lowest_empty": -4.33}, "clean_slab_on_the_mesh": {"highest_filled": -5.81, "lowest_empty": -1.34}, "with_the_adsorbate_on_the_mesh": {"highest_filled": -6.84, "lowest_empty": -4.62, "shares_of_those_on_the_adsorbate": [0.02, 0.97]}}, "HSE06": {"clean_slab_over_the_whole_zone": {"highest_filled": -6.36}, "free_adsorbate": {"highest_filled": -8.75, "lowest_empty": -4.07}, "clean_slab_on_the_mesh": {"highest_filled": -6.44}, "with_the_adsorbate_on_the_mesh": {"highest_filled": -7.48, "lowest_empty": -4.31, "shares_of_those_on_the_adsorbate": [0.02, 0.96]}}}, "runs_below": "They are those on the slab with its adsorbate, and any that ran out of memory. The references' had like inputs, and are left out with their warnings. The first steps were stopped after six on purpose, which the DFT code can call a failure.", "run_times": ["relaxations with a learned potential, and not DFT (96 atoms): 12 s on one shared H100.", "search for poses with the learned potential PET-MAD-S 1.6.0 and D3 (96 atoms): 541 s on 16 vCPUs (Intel Xeon).", "r²SCAN+rVV10 first steps from several poses in the DFT code, 3 runs (96 atoms): 63 to 385 s each on 8 vCPUs (AMD EPYC).", "r²SCAN+rVV10 relaxation, 2 runs (96 atoms): 117 to 130 s each on 8 vCPUs (AMD EPYC, Intel Xeon).", "r²SCAN+rVV10 forces at displaced structures, for vibrations, in the DFT code (96 atoms): 1,457 s on 8 vCPUs (AMD EPYC).", "r²SCAN+rVV10 single point (96 atoms): 524 s on 8 vCPUs (Intel Xeon).", "rev-vdW-DF2 and RPBE single points (96 atoms): 118 s on 8 vCPUs (Intel Xeon).", "HSE06 single point (96 atoms): 476 s on 8 vCPUs (Intel Xeon).", "run in the DFT code that needed more memory: 1,969 s on 8 vCPUs (Intel Xeon).", "ωB97M-V single point (96 atoms): 786 s on 16 vCPUs (AMD EPYC)."]}